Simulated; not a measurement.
{"property": "binding energies and charge levels of a defect pair", "host": "4H-SiC", "formula": "SiC", "space_group": "P6_3mc", "defect": "P on a site of Si next to Ti on a site of Si", "symbol": "P_Si–Ti_Si", "method": "The defects' values and the gaps are calculated by DFT, and not measured. The main ones are the hybrid HSE06's, with r²SCAN's beside them where those were obtained. The program is the DFT code, a plane-wave PAW code, at 420 eV, with one mean-value k-point in each supercell. In every functional the cell is held at r²SCAN's lattice, and the host's sites and the distances between them are r²SCAN's. At each charge r²SCAN relaxed many starts in the small cell (sites, bonds made or broken, spins and random moves), and the best of those in the main cell. HSE06 then relaxed the best few at the charges that might be stable, with further starts where a carrier might settle on one atom. In the main cell the lowest states' energies add r²SCAN's change from that k-point to a 2×2×2 mesh. Charged cells have Kumagai and Oba's correction (Phys. Rev. B 89, 195205), by our own code, with the static permittivity. Band edges are the perfect crystal's in the same functional, a hybrid's from a coarse mesh plus r²SCAN's change to a fine one, and they aren't shifted to the measured gap. As a check of the size, r²SCAN's lowest structures were relaxed again in the large cell. There is no spin–orbit coupling, dispersion term or vibrational energy. Each run's spin is collinear and fixed. Open shells with no net spin were tried only on dangling bonds in a covalent crystal, or where some moments had turned over by themselves. Holes on separate anions were mostly tried only with parallel spins, so their net spin is undecided.", "known_error": "Against 60 measured levels of pairs, most of them in Si and none a deep one in an oxide, this method's HSE06 missed by 0.09 eV on average and by at most 0.42, so close levels or spins may be in the wrong order, and 14 of the 60 came out metastable or at or beyond a band's edge. Against 18 measured binding energies HSE06 missed by 0.21 eV on average and by at most 0.74, nearly always binding too strongly. Other functionals' values weren't checked against measurements. Levels in wide-gap oxides and nitrides are probably less sure, since they move with the share of exact exchange. The large cell moved about 95% of r²SCAN's levels and bindings by 0.09 eV or less, though it tends to move a layered host's further. Searching 61 defects again, with three times the random moves, found a lower state in HSE06 for 5 of them, by 0.2 to 0.5 eV, and at 7 of 183 stable charges.", "definitions": "The two parts are nearest neighbours of their kinds of site, and an interstitial lies beside its partner or on an atom beside it. A binding energy is the separate parts' energy less the pair's, so it's positive where they attract. At a fixed charge the parts share it in the cheapest way that their counted states allow, which may leave a hole (h⁺) or an electron (e⁻) to the crystal. At a given Fermi level each has its own stable charge, and electrons come and go at that level. A neutral defect is the lowest of its neutral state and its charged ones with their carriers given to the crystal, at the band's edge or self-trapped. Each charge has the lowest sites, shape and spin that were found for it, so a level may join states on unlike sites. Levels are thermodynamic. Stable charges, structures and unlabelled values are HSE06's. A level at or just beyond an edge is of a localised state, and may lie inside the real gap, above all where HSE06's is too narrow. Another functional's values are for the same charges, from its own valence band, and may lie outside its own gap. They're left out where no such state was obtained in it, or its lowest isn't counted. A state isn't counted if a carrier has over 30% of its weight spread on the far half of the atoms, so shallow, hydrogen-like levels are missing, and such a donor or acceptor shows as charged across the gap. Nor is one in which the host breaks down at an extreme charge, by joining its anions with more holes than the parts bring or by further atoms leaving their sites, though most that have a milder charge's shape do count, as do most pairs with v_O at +2. Such states weren't searched in full. A state's energy is its cell's less the perfect cell's, with its electrons exchanged at the valence band's top and no reservoir for its atoms. Its nearest atoms are in Å from its middle. An atom's moment is the spin in its share of the cell, which can be a neighbour's dangling bond's. A small v is a vacancy.", "notes_with_values_in_HSE06_unless_they_name_another_method": [], "band_gap_eV": {"HSE06": 3.14, "r2SCAN": 2.6}, "binding_energies": {"at_fixed_charge": [{"reaction": "P_Si(+1) + Ti_Si(0) → P_Si–Ti_Si(+1)", "binding_eV": {"HSE06": 0.03, "r2SCAN": 0.03, "r2SCAN_in_the_large_cell": 0.03}}, {"reaction": "P_Si(+1) + Ti_Si(-1) → P_Si–Ti_Si(0)", "binding_eV": {"HSE06": 0.6, "r2SCAN": 0.58, "r2SCAN_in_the_large_cell": 0.55}}], "by_fermi_level_in_HSE06": [{"fermi_level": "the valence band's top", "reaction": "P_Si(+1) + Ti_Si(0) → P_Si–Ti_Si(+1)", "binding_eV": {"HSE06": 0.03}}, {"fermi_level": "mid-gap", "reaction": "P_Si(+1) + Ti_Si(0) → P_Si–Ti_Si(+1)", "binding_eV": {"HSE06": 0.03}}, {"fermi_level": "the conduction band's bottom", "reaction": "P_Si(+1) + Ti_Si(-1) → P_Si–Ti_Si(0)", "binding_eV": {"HSE06": 0.6}}], "between_neutral_defects_in_HSE06": {"binding_eV": {"HSE06": 0.72}, "with_their_carriers_in_the_crystal": ["P_Si(+1)"]}}, "stable_charges_in_HSE06": [1, 0], "charge_transition_levels": [{"transition": "(+1/0)", "above_valence_band_eV": {"HSE06": 2.44, "r2SCAN": 2.2, "r2SCAN_in_the_large_cell": 2.19}, "below_conduction_band_in_HSE06_eV": 0.7}], "parts_alone": {"P_Si": {"stable_charges_in_HSE06": [1], "charge_transition_levels": []}, "Ti_Si": {"stable_charges_in_HSE06": [0, -1], "charge_transition_levels": [{"transition": "(0/-1)", "above_valence_band_eV": {"HSE06": 3.02, "r2SCAN": 2.75, "r2SCAN_in_the_large_cell": 2.72}, "below_conduction_band_in_HSE06_eV": 0.12}]}}, "states": [{"method": "HSE06, with r²SCAN's change to the finer mesh in its energy", "charge": 1, "stable_for_fermi_levels_eV": [0.0, 2.44], "net_spin_μB": 0, "structure": "One Ti lies on a 4-fold site of Si, with 4 C at 1.98 to 2.04 Å. One P lies on a 4-fold site of Si, with 4 C at 1.78 to 1.82 Å. Those two atoms are 3.12 Å apart.", "energy_eV": {"HSE06": -1982.311}, "of_which_Kumagai_Oba_correction_eV": 0.236, "nearest_atoms": ["Ti -1.56 -0.01 -0.03", "P 1.56 0.01 0.03", "C 0.17 0.91 -0.61", "C 3.05 0.85 -0.57", "C 1.53 -1.71 -0.57", "C 1.53 0.00 1.85", "C -1.56 -1.90 -0.62", "C -3.20 0.94 -0.63", "C -1.56 0.00 1.98"], "next_state_found": {"method": "HSE06, with r²SCAN's change to the finer mesh in its energy", "higher_by_eV": {"HSE06": 0.06}, "net_spin_μB": 0, "structure": "One P lies on a 4-fold site of Si, with 4 C at 1.79 to 1.83 Å. One Ti lies on a 4-fold site of Si, with 4 C at 1.98 to 2.07 Å. Those two atoms are 3.16 Å apart."}}, {"method": "HSE06, with r²SCAN's change to the finer mesh in its energy", "charge": 0, "stable_for_fermi_levels_eV": [2.44, 3.14], "net_spin_μB": 1, "structure": "One P lies on a 4-fold site of Si, with 4 C at 1.75 to 1.83 Å. One Ti lies on a 4-fold site of Si, with 4 C at 2.02 to 2.11 Å. Those two atoms are 3.16 Å apart. Its largest moments, in μB, are 0.81 on Ti.", "energy_eV": {"HSE06": -1979.866}, "of_which_Kumagai_Oba_correction_eV": 0, "nearest_atoms": ["P 0.79 1.37 0.06", "Ti -0.79 -1.37 -0.06", "C 0.90 -0.26 -0.59", "C 2.26 2.25 -0.53", "C 0.76 1.35 1.89", "C -0.72 2.20 -0.54", "C -0.80 -3.31 -0.61", "C -2.47 -0.36 -0.62", "C -0.78 -1.34 2.05"], "next_state_found": {"method": "HSE06, with r²SCAN's change to the finer mesh in its energy", "higher_by_eV": {"HSE06": 0.05}, "net_spin_μB": 1, "structure": "One Ti lies on a 4-fold site of Si, with 4 C at 2.02 to 2.14 Å. One P lies on a 4-fold site of Si, with 4 C at 1.77 to 1.84 Å. Those two atoms are 3.18 Å apart. Its largest moments, in μB, are 0.80 on Ti."}}, {"method": "HSE06, with r²SCAN's change to the finer mesh in its energy", "charge": -1, "stable_for_fermi_levels_eV": null, "net_spin_μB": 2, "structure": "One P lies on a 4-fold site of Si, with 4 C at 1.74 to 1.83 Å. One Ti lies on a 4-fold site of Si, with 4 C at 2.03 to 2.12 Å. Those two atoms are 3.14 Å apart. Its largest moments, in μB, are 1.04 on Ti.", "energy_eV": {"HSE06": -1976.453}, "of_which_Kumagai_Oba_correction_eV": 0.079}], "search": {"charges_tried": [-1, 0, 1, 2, 3], "r2SCAN_relaxations_in_the_small_cell": 292, "r2SCAN_relaxations_in_the_main_cell": 16, "HSE06_relaxations": 10}, "host_crystal": {"lattice": "relaxed in r²SCAN", "primitive_cell_Å": ["3.0775 0.0000 0.0000", "-1.5388 2.6652 0.0000", "0.0000 0.0000 10.0765"], "atoms_Å": ["Si 0.0000 0.0000 10.0762", "Si 0.0000 0.0000 5.0380", "Si 0.0000 1.7768 2.5194", "Si 1.5388 0.8884 7.5577", "C 0.0000 0.0000 1.8885", "C 0.0000 0.0000 6.9268", "C 0.0000 1.7768 4.4143", "C 1.5388 0.8884 9.4526"], "static_permittivity_in_r2SCAN_xx_yy_zz": [9.7, 9.7, 10.4], "supercells": {"small": {"atoms": 96, "nearest_image_Å": 10.7}, "main": {"atoms": 160, "nearest_image_Å": 12.3, "matrix": [[0, 4, 0], [2, -1, -1], [-5, -2, 0]], "k_point": [0.188, 0.145, 0.25]}, "large": {"atoms": 320, "nearest_image_Å": 15.9}}}, "run_times": ["search of many r²SCAN relaxations, four at a time, in the small cell, 8 runs (96 atoms): 518 to 1,324 s each on 16 vCPUs (AMD EPYC).", "r²SCAN relaxation, in the main cell, 17 runs: 28 to 158 s each on 8 vCPUs (AMD EPYC, Intel Xeon).", "HSE06 band edges, in the primitive cell (8 atoms): 8 s on 32 vCPUs (AMD EPYC).", "r²SCAN band edges, in the primitive cell, 2 runs (8 atoms): 6 to 10 s each on 32 vCPUs (AMD EPYC).", "HSE06 relaxation, in the main cell, 11 runs: 5 to 18 s each on one H100.", "r²SCAN single point, in the main cell on 2×2×2 k-points, 19 runs: 32 to 119 s each on 16 vCPUs (AMD EPYC, Intel Xeon).", "r²SCAN single point, in the main cell, 9 runs: 22 to 89 s each on 8 vCPUs (AMD EPYC, Intel Xeon).", "r²SCAN relaxation, in the large cell: 31 s on 32 vCPUs (AMD EPYC).", "r²SCAN relaxation, in the large cell, 2 runs: 5 to 6 s each on one H100."]}